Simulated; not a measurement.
{"title": "HF breaking the Si–O back bond of (*O)₃Si(OH), with a second HF as the proton's relay, on amorphous SiO₂ with 1.4 free OH per nm², at site 2", "sort": "cleavage of a back bond", "process": "chemical etching, by neutral molecules or atoms in a vacuum, with no ions, light or solvent", "equation": "(*O)₃Si(OH) + HF(g) + HF(g) → (*O)₂SiF(OH) + *OH + HF(g)", "notation": "A star marks an atom that is bound to the rest of the solid, a dot a dangling bond, and (g) one molecule or atom in the gas.", "surface": "amorphous SiO₂ with 1.4 free OH per nm². The values are those of this slab's site 2 alone, and a glass's other sites can differ widely, even with the same formula.", "molecules": ["HF, hydrogen fluoride"], "series": [{"series": "A molecule breaks one of a surface atom's bonds (the etchant: HF; the surface: amorphous SiO₂ with 1.4 free OH per nm²; the site: 2; the bond: to *O (a back bond); the atom's end groups: (OH); the atom's bonds to the solid: 3)", "what_changes": "the proton's relay", "here": "HF"}, {"series": "A molecule breaks one of a surface atom's bonds (the etchant: HF; the proton's relay: HF; the surface: amorphous SiO₂ with 1.4 free OH per nm²; the site: 2; the bond: to *O (a back bond); the atom's bonds to the solid: 3)", "what_changes": "the atom's end groups", "here": "(OH)"}, {"series": "A molecule breaks one of a surface atom's bonds (the etchant: HF; the proton's relay: HF; the atom's end groups: (OH); the atom's bonds to the solid: 3; the kind of bond: one to the solid)", "what_changes": "the surface and its site, and where an atom has unlike bonds the one that breaks", "here": "amorphous SiO₂ with 1.4 free OH per nm²; site 2; (*O)₃Si(OH); bond to *O (a back bond)"}], "method": {"slab": "The slab was cut from a glass that the learned potential PET-MAD-S 1.6 quenched from the melt, and that r²SCAN+rVV10 relaxed to zero stress. Its lower part is held, and the cut bonds there are capped with H or OH. That potential chose which silanols to condense, and annealed the top, and r²SCAN+rVV10 then chose among several forms. For this record DFT relaxed all but the 34 held atoms of the slab's 95 (Si₂₉H₈O₅₈), in a periodic cell of 12.05 by 12.04 Å at 91° (1.45 nm²) that is 25 Å high. The cell's sides and the held atoms' places were set beforehand, with our DFT code, another plane-wave PAW code.", "dft": "Plane-wave PAW DFT in VASP 6.6.1, with a cutoff of 500 eV, the Γ point alone, Gaussian smearing of 0.01 eV and a dipole correction. Each gas is one molecule in a box, at the same cutoff. The PAW datasets are VASP's F_GW_new, H_GW, O_GW_new and Si, whose projectors are applied in real space on slabs. Structures were converged on r²SCAN+rVV10's own forces, to 0.03 eV/Å unless a doubt says otherwise, by our optimiser, in which a learned potential only chooses the next point. Each energy is then a single point from a fresh start, with its total moment held at a whole number. Where a closed shell on a slab had orbitals that polarise easily, or a narrow gap, a start with opposed moments was tried too, and a triplet if that won, if the gap was narrow or, in r²SCAN+rVV10, if one atom had filled and empty levels close together. A molecule with a small gap was tried at other total moments. Other methods began from r²SCAN+rVV10's moments, and on a slab kept an open shell's total. The lowest state is given, and that search can miss a lower one. The values in HSE06-D3(BJ), rev-vdW-DF2 and RPBE are such single points on r²SCAN+rVV10's structures, and not those methods' own minima or saddles. RPBE has no dispersion term, so can put a state that dispersion binds, as it does a large adsorbed molecule, far too high. The values on a finer k-mesh are single points on the same structures. Short launches in RPBE start each run, seed its spins, and print the charges of r²SCAN+rVV10's orbitals, which they then hold still. Their energies and forces, of which VASP can warn, aren't used. HSE06's exact exchange is on VASP's coarser grid (PRECFOCK = Fast), which by an estimate puts about 1% of such cases off by 0.02 to 0.05 eV, or over 10% of a small value.", "search": "Paths were searched with the potential PET-MAD (PET-MAD-S 1.6, learned from r²SCAN without spin), with D3(BJ) added. From 3 choices of reacting atoms it relaxed 179 poses with the bonds half made, tried to climb from 26 of them to saddles, and drove the bonds from 16 other starts, and found 39 paths, repeats included. 9 of the lowest paths were then tried in DFT. The record gives one that runs downhill from the gas if there is one, and otherwise the lowest, preferring those without side reactions. Each saddle has a negative curvature in DFT, and was followed down on both sides. A lower path, or another reaction altogether, may exist. Any barrier between the gas and the path's start wasn't searched for in DFT. Beside those counts, a second search from 40 new starts, with another learned potential, offered DFT two further paths. The lowest product was also sought by a second search, from new starts. Adsorbed forms were then sought again, by 236 relaxations on PET-MAD, this time also keeping those in which a proton passes to a base. DFT relaxed none of the new forms.", "clusters": "A value “on a cluster” is the slab's in HSE06-D3(BJ), plus the named method's less HSE06-D3(BJ)'s on H14F2O10Si5, which is cut from each structure around the reacting atoms, with H on its 11 cut bonds. A gas is its own cluster. Those runs are PySCF's, all-electron and scalar-relativistic (X2C), with density fitting and no counterpoise correction. The functionals are in x2c-TZVPPall with added diffuse functions, and the VV10 and rVV10 terms are evaluated on densities that were converged without them. Whatever the cluster leaves out, such as most of a molecule's binding by dispersion, stays the hybrid's. As a test of the cut, the change from r²SCAN+rVV10 to HSE06-D3(BJ) in the barrier differs by 0.08 eV between cluster and slab, or 6% of that value. In six steps of deposition, ωB97M-V's values on a cluster lay a mean 0.07 eV (6%) from its values on the whole slab in our DFT code, mostly binding more, and 0.19 eV (25%) for one adsorption.", "zero_point_terms": "They are harmonic, from the vibrations of 11 atoms at and around the reacting bonds, with all the others held. DFT's are from central differences of 0.03 Å, which soften the turning of an X–H, so that a free H₂'s or HF's reads up to about 200i cm⁻¹. "}, "known_errors": ["Where 17 saddles from the same search were set against experiments, mostly for small molecules on silicon and metals, r²SCAN+rVV10's energy from the gas was off by 0.38 eV on average (70% of their mean size), and too low in 16. Against seven measured activation energies of eliminations from silanes, halodisilanes and germanes in the gas, r²SCAN+rVV10 with zero-point terms was off by 0.18 eV on average (8%), and missed our mark on the changes between like reactions (0.28 eV off, or about 100% of their mean size). On those molecules ωB97M-V (7%) and CCSD(T) (5%) met our marks. The highest step of one atom's removal didn't predict the measured activation energies of eight whole etches of Si and SiO₂, and missed our mark. Three of those, all by halogens or their atoms, had a stage for which no path to a stable product was found, and the other five were off by 0.8 eV on average (about 80%). These checks, and any counts of repeated searches, are from calculations in our DFT code, another code. The quickest 26 of 28 steps that were searched afresh in both codes had the same sort of outcome, though in one a search found only a part of the path. Their r²SCAN+rVV10 barriers and other energies differed by a mean 0.018 eV (under 2%), and by at most 0.05 eV but for two reaction energies (0.13 and 0.28 eV), whose searches probably found different products. The other 2 weren't compared.", "In a random 44 steps with a whole barrier, a harder search from another seed moved that by a mean 0.04 eV (3%), and lowered no highest saddle by over 0.05 eV, but in two it found only a barrier 0.3 or 0.5 eV (5 or 48%) higher. Of eight with a partial or stray path, it lowered one by 1.05 eV (75% of those barriers' mean). Of 11 with no barrier, it gave a saddle in one. ", "Energies are electronic ones, extrapolated to no smearing, with no zero-point, thermal or entropy terms and no spin–orbit coupling. They hold for this slab and coverage, and the slab's size wasn't varied for this case.", "A lower adsorbed form may still lie nearby. "], "doubts": ["This is one patch of 1.5 nm² of one glass, whose sites differ from each other and from other patches'. It has strained small rings, and hollows about 5 Å deep. Its two silanols are a vicinal pair, with no hydrogen bond. One top Si is strongly flattened, and may be unusually reactive.", "Some of these results are doubtful; see the notes after them."], "reacting_bonds": {"mechanism_searched": "The reacting Si atom gains F, and the O atom from which it parts gains H. The proton goes by way of a second HF, which takes it and gives up one of its own.", "site_and_mechanism": "by a relay", "bonds_to_form": ["Si72–F96", "F98–H97", "O93–H99"], "bonds_to_break": ["F96–H97", "F98–H99", "Si72–O93"]}, "outcome": "One saddle was found on the path.", "values": [{"quantity": "barrier", "definition": "The energy of the saddle less that of the adsorbed complex. The path itself starts 0.45 eV above the latter, and no barrier between those two was calculated.", "eV": {"r²SCAN+rVV10": 1.41, "HSE06-D3(BJ)": 1.49, "rev-vdW-DF2": 1.36, "RPBE": 1.36, "ωB97M-V on a cluster": 1.5, "r²SCAN+rVV10 on a finer k-mesh": 1.41}, "agreement": "The slab's 3 methods with dispersion span 0.13 eV, or 9% of r²SCAN+rVV10's value.", "zero_point_term_to_add_eV": {"r²SCAN+rVV10": -0.08}}, {"quantity": "saddle's energy from the gas", "definition": "The energy of the saddle less that of the reactants apart. It's negative where the saddle lies below the gas's level.", "eV": {"r²SCAN+rVV10": 0.03, "HSE06-D3(BJ)": 0.27, "rev-vdW-DF2": 0.11, "RPBE": 0.92, "ωB97M-V on a cluster": 0.31, "r²SCAN+rVV10 on a finer k-mesh": 0.03}, "agreement": "The slab's 3 methods with dispersion agree on the sign, and span 0.24 eV.", "zero_point_term_to_add_eV": {"r²SCAN+rVV10": 0.1}}, {"quantity": "reverse barrier", "definition": "The energy of the saddle less that of the path's end.", "eV": {"r²SCAN+rVV10": 2.9, "HSE06-D3(BJ)": 2.95, "rev-vdW-DF2": 2.58, "RPBE": 2.83, "ωB97M-V on a cluster": 3.03, "r²SCAN+rVV10 on a finer k-mesh": 2.9}, "agreement": "The slab's 3 methods with dispersion span 0.37 eV, or 13% of r²SCAN+rVV10's value.", "zero_point_term_to_add_eV": {"r²SCAN+rVV10": -0.13}}, {"quantity": "adsorption energy", "definition": "The energy of the adsorbed complex less that of the reactants apart. It's negative where the gas binds, before it reacts. Only places near the reacting sites were searched.", "eV": {"r²SCAN+rVV10": -1.38, "HSE06-D3(BJ)": -1.22, "rev-vdW-DF2": -1.25, "RPBE": -0.44, "ωB97M-V on a cluster": -1.2, "r²SCAN+rVV10 on a finer k-mesh": -1.38}, "agreement": "The slab's 3 methods with dispersion agree on the sign, and span 0.16 eV, or 12% of r²SCAN+rVV10's value. RPBE, without dispersion, has the same sign as r²SCAN+rVV10.", "zero_point_term_to_add_eV": {"r²SCAN+rVV10": 0.18}}, {"quantity": "reaction energy", "definition": "The energy of the products apart less that of the reactants apart. It's negative where the step releases energy. The surface after was relaxed from this path's end, and may not be in its lowest form.", "eV": {"r²SCAN+rVV10": -2.25, "HSE06-D3(BJ)": -2.13, "rev-vdW-DF2": -1.91, "RPBE": -1.62, "ωB97M-V on a cluster": -2.16, "r²SCAN+rVV10 on a finer k-mesh": -2.25}, "agreement": "The slab's 3 methods with dispersion agree on the sign, and span 0.34 eV, or 15% of r²SCAN+rVV10's value. RPBE, without dispersion, has the same sign as r²SCAN+rVV10.", "zero_point_term_to_add_eV": {"r²SCAN+rVV10": 0.13}}, {"quantity": "reaction energy to the lowest product found", "definition": "The same equation's energy, to the lowest product of a separate search over sites and conformers, which a learned potential proposed and DFT relaxed. No path to that product was calculated. This case's series take this value. Its route or site: by a relay. In it Si72 is bonded to O91, F96, O60 and O70; O93 is bonded to H99 and Si74; F96 is bonded to Si72; H99 is bonded to O93.", "eV": {"r²SCAN+rVV10": -2.32, "HSE06-D3(BJ)": -2.21, "rev-vdW-DF2": -1.98, "RPBE": -1.68, "r²SCAN+rVV10 on a finer k-mesh": -2.32}, "agreement": "The slab's 3 methods with dispersion agree on the sign, and span 0.34 eV, or 15% of r²SCAN+rVV10's value. RPBE, without dispersion, has the same sign as r²SCAN+rVV10."}, {"quantity": "reaction energy before anything leaves", "definition": "The energy of the path's end less that of the reactants apart.", "eV": {"r²SCAN+rVV10": -2.87, "HSE06-D3(BJ)": -2.68, "rev-vdW-DF2": -2.47, "RPBE": -1.92, "ωB97M-V on a cluster": -2.72, "r²SCAN+rVV10 on a finer k-mesh": -2.87}, "agreement": "The slab's 3 methods with dispersion agree on the sign, and span 0.40 eV, or 14% of r²SCAN+rVV10's value. RPBE, without dispersion, has the same sign as r²SCAN+rVV10.", "zero_point_term_to_add_eV": {"r²SCAN+rVV10": 0.23}}, {"quantity": "desorption energy of what leaves", "definition": "The energy of the products apart less that of the path's end. It includes the surface's relaxation afterwards, and no barrier to it was searched for.", "eV": {"r²SCAN+rVV10": 0.63, "HSE06-D3(BJ)": 0.54, "rev-vdW-DF2": 0.56, "RPBE": 0.3, "ωB97M-V on a cluster": 0.56, "r²SCAN+rVV10 on a finer k-mesh": 0.63}, "agreement": "The slab's 3 methods with dispersion agree on the sign, and span 0.09 eV, or 14% of r²SCAN+rVV10's value. RPBE, without dispersion, has the same sign as r²SCAN+rVV10.", "zero_point_term_to_add_eV": {"r²SCAN+rVV10": -0.1}}], "rate_constants": {"about": "log₁₀ of rates in s⁻¹ over one saddle at one site, by harmonic transition-state theory. Each takes its method's energies, and r²SCAN+rVV10's quantum vibrations of the atoms that the zero-point terms cover, with those under 50 cm⁻¹ raised to that. The spread is that of the methods with dispersion. It isn't the whole error, since tunnelling, other paths, anharmonic motion and the other atoms' entropy are left out. None is given where a barrier is too low for the theory, or from a molecule that the method binds by under 3kT. They haven't been checked against measurements, and aren't rates of growth or etching.", "tables": [{"of": "From the adsorbed complex over the saddle. The molecule can desorb instead, so this doesn't rank gases by how readily they react.", "rates": [{"celsius": 25, "log10_per_second": {"r²SCAN+rVV10": -10.5, "HSE06-D3(BJ)": -12.0, "rev-vdW-DF2": -9.7, "RPBE": -9.7, "ωB97M-V on a cluster": -12.1}, "spread_in_decades": 2.4}, {"celsius": 250, "log10_per_second": {"r²SCAN+rVV10": -1.0, "HSE06-D3(BJ)": -1.9, "rev-vdW-DF2": -0.6, "RPBE": -0.6, "ωB97M-V on a cluster": -1.9}, "spread_in_decades": 1.3}, {"celsius": 600, "log10_per_second": {"r²SCAN+rVV10": 4.0, "HSE06-D3(BJ)": 3.5, "rev-vdW-DF2": 4.2, "RPBE": 4.2, "ωB97M-V on a cluster": 3.4}, "spread_in_decades": 0.8}]}, {"of": "Backwards from the path's end over the saddle. The molecule can desorb instead, so this doesn't rank gases by how readily they react. ", "rates": [{"celsius": 25, "log10_per_second": {"r²SCAN+rVV10": -34.9, "HSE06-D3(BJ)": -35.7, "rev-vdW-DF2": -29.4, "RPBE": -33.7, "ωB97M-V on a cluster": -36.9}, "spread_in_decades": 7.5}, {"celsius": 250, "log10_per_second": {"r²SCAN+rVV10": -14.8, "HSE06-D3(BJ)": -15.3, "rev-vdW-DF2": -11.7, "RPBE": -14.1, "ωB97M-V on a cluster": -16.0}, "spread_in_decades": 4.3}, {"celsius": 600, "log10_per_second": {"r²SCAN+rVV10": -4.2, "HSE06-D3(BJ)": -4.4, "rev-vdW-DF2": -2.3, "RPBE": null, "ωB97M-V on a cluster": -4.9}, "spread_in_decades": 2.6}]}]}, "states": {"about": "All of these are r²SCAN+rVV10's, unless a key names another method. An atom's number is its place in the cell, and a bonded neighbour is any atom within about 1.3 times the sum of the covalent radii, which at a saddle can be a mere contact. Energies count from the surface before the step, with any arriving gas far away. An imaginary wavenumber is from DFT's curvature along a direction that the optimiser's model gave, so its size is roughly a lower limit. Stiff vibrations are the harmonic ones above 1300 cm⁻¹, of the atoms around the reacting bonds alone. A slab's gap and edges are those of the whole thin slab at its k-points, surface states and underside included, so they aren't the material's own. Where a molecule has no bound empty level, its LUMO is a state of its box. The dipole is the whole cell's, and is positive where its positive end is on top. Bader's charges are from VASP's smooth valence density, in basins that critic2 found, and in tests lay up to 0.23 e from those of our DFT code (about 6% of Si's, and 10% of H's). ", "in_order": [{"state": "the surface before the step", "is": "a minimum", "lengths_Å": {"Si72–O93": 1.66}, "stiff_vibrations_per_cm": [3860], "bonded_neighbours_Å": {"Si72": "O91 1.62, O60 1.64, O70 1.64, O93 1.66", "O93": "Si74 1.64, Si72 1.66"}, "bader_charges_e": {"Si72": 3.25, "O93": -1.61}, "gap_eV": {"r²SCAN+rVV10": 5.79, "HSE06-D3(BJ)": 6.9}, "band_edges_from_the_vacuum_eV": {"r²SCAN+rVV10": {"highest_filled": -8.0, "lowest_empty": -2.21}, "HSE06-D3(BJ)": {"highest_filled": -8.95, "lowest_empty": -2.05}}, "dipole_e_Å": -0.42, "angles_deg": {"Si72–O93–Si74": 143}}, {"state": "the first arriving gas", "is": "a molecule of HF", "lengths_Å": {"F96–H97": 0.92}, "stiff_vibrations_per_cm": [4055], "bonded_neighbours_Å": {"F96": "H97 0.92", "H97": "F96 0.92"}, "bader_charges_e": {"F96": -0.77, "H97": 0.77}, "homo_lumo_gap_eV": {"r²SCAN+rVV10": 9.72, "HSE06-D3(BJ)": 10.73}}, {"state": "the second arriving gas", "is": "a molecule of HF", "lengths_Å": {"F98–H99": 0.92}, "stiff_vibrations_per_cm": [4055], "bonded_neighbours_Å": {"F98": "H99 0.92", "H99": "F98 0.92"}, "bader_charges_e": {"F98": -0.77, "H99": 0.77}, "homo_lumo_gap_eV": {"r²SCAN+rVV10": 9.72, "HSE06-D3(BJ)": 10.73}}, {"state": "the adsorbed complex", "is": "a minimum off the path, the lowest that was found with the gas whole, which may lie at another site", "energy_eV": -1.38, "lengths_Å": {"F98–H97": 5.74, "F96–H97": 0.95, "F98–H99": 0.96, "H99–O90": 1.65, "H97–O78": 1.65}, "stiff_vibrations_per_cm": [3302, 3400, 3692], "bonded_neighbours_Å": {"O78": "Si74 1.64, Si71 1.70", "O90": "Si69 1.67, Si71 1.79", "F96": "H97 0.95", "H97": "F96 0.95", "F98": "H99 0.96", "H99": "F98 0.96"}, "bader_charges_e": {"O78": -1.6, "O90": -1.59, "F96": -0.79, "H97": 0.76, "F98": -0.84, "H99": 0.8, "sum over the atoms from the gas": -0.07}, "gap_eV": {"r²SCAN+rVV10": 5.72, "HSE06-D3(BJ)": 6.88}, "dipole_e_Å": -0.93, "other_bonds_since_the_reactants": "O50–Si71 formed"}, {"state": "the path's start", "is": "a minimum", "energy_eV": -0.93, "lengths_Å": {"Si72–F96": 4.5, "F98–H97": 1.59, "O93–H99": 1.63, "F96–H97": 0.95, "F98–H99": 0.96, "Si72–O93": 1.7}}, {"state": "the saddle", "is": "a saddle", "energy_eV": 0.03, "lengths_Å": {"Si72–F96": 1.91, "F98–H97": 1.17, "O93–H99": 1.19, "F96–H97": 1.12, "F98–H99": 1.16, "Si72–O93": 1.89}, "angles_deg": {"H97–F96–Si72": 112, "O93–Si72–F96": 79, "F96–H97–F98": 157, "H99–F98–H97": 83, "F98–H99–O93": 165, "Si72–O93–H99": 106}, "imaginary_wavenumber_per_cm": 627, "stiff_vibrations_per_cm": [1400, 1753, 2042, 3740], "bonded_neighbours_Å": {"Si72": "O91 1.62, O70 1.64, O60 1.70, O93 1.89, F96 1.91", "O93": "H99 1.19, Si74 1.67, Si72 1.89", "F96": "H97 1.12, Si72 1.91", "H97": "F96 1.12, F98 1.17", "F98": "H99 1.16, H97 1.17", "H99": "F98 1.16, O93 1.19"}, "bader_charges_e": {"Si72": 3.24, "O93": -1.55, "F96": -0.8, "H97": 0.74, "F98": -0.74, "H99": 0.7}, "gap_eV": {"r²SCAN+rVV10": 5.57, "HSE06-D3(BJ)": 6.7}, "dipole_e_Å": -0.76, "other_bonds_since_the_reactants": "O50–Si71 formed"}, {"state": "the path's end", "is": "a minimum", "energy_eV": -2.87, "lengths_Å": {"Si72–F96": 1.6, "F98–H97": 0.95, "O93–H99": 0.98, "F96–H97": 2.43, "F98–H99": 1.89, "Si72–O93": 3.38}, "stiff_vibrations_per_cm": [3457, 3582, 3613], "bonded_neighbours_Å": {"Si72": "F96 1.60, O91 1.60, O60 1.61, O70 1.63", "O93": "H99 0.98, Si74 1.62", "F96": "Si72 1.60", "H97": "F98 0.95", "F98": "H97 0.95", "H99": "O93 0.98"}, "bader_charges_e": {"Si72": 3.25, "O93": -1.48, "F96": -0.85, "H97": 0.77, "F98": -0.8, "H99": 0.7}, "gap_eV": {"r²SCAN+rVV10": 5.94, "HSE06-D3(BJ)": 7.06}, "dipole_e_Å": -0.45}, {"state": "the surface after the step", "is": "a minimum", "lengths_Å": {"Si72–F96": 1.59, "O93–H99": 0.96, "Si72–O93": 3.43}, "stiff_vibrations_per_cm": [3662, 3828], "bonded_neighbours_Å": {"Si72": "F96 1.59, O91 1.61, O60 1.62, O70 1.62", "O93": "H99 0.96, Si74 1.62", "F96": "Si72 1.59", "H99": "O93 0.96"}, "bader_charges_e": {"Si72": 3.25, "O93": -1.46, "F96": -0.85, "H99": 0.68}, "gap_eV": {"r²SCAN+rVV10": 6.0, "HSE06-D3(BJ)": 7.1}, "band_edges_from_the_vacuum_eV": {"r²SCAN+rVV10": {"highest_filled": -7.68, "lowest_empty": -1.68}, "HSE06-D3(BJ)": {"highest_filled": -8.61, "lowest_empty": -1.5}}, "dipole_e_Å": -0.17}, {"state": "the leaving gas", "is": "a molecule of HF", "lengths_Å": {"F98–H97": 0.92}, "stiff_vibrations_per_cm": [4044], "bonded_neighbours_Å": {"H97": "F98 0.92", "F98": "H97 0.92"}, "bader_charges_e": {"H97": 0.75, "F98": -0.75}, "homo_lumo_gap_eV": {"r²SCAN+rVV10": 9.72, "HSE06-D3(BJ)": 10.73}}]}, "structures": {"about": "Positions in Å of the reacting groups and the atoms that hold them, with the vacuum along +z. The minima and saddles are r²SCAN+rVV10's. The slab is periodic in its plane, so two bonded atoms may be printed a cell apart.", "the path's start": "O60 8.07 5.90 13.15; O70 9.82 6.11 15.12; Si72 8.28 5.70 14.76; Si74 7.50 2.63 14.72; O91 7.26 6.61 15.62; O93 7.86 4.16 15.31; F96 11.27 2.81 16.47; H97 10.46 3.05 16.91; F98 9.15 3.72 17.51; H99 8.62 3.94 16.74", "the saddle": "O60 7.93 5.87 13.19; O70 9.69 6.33 14.88; Si72 8.10 5.91 14.88; Si74 7.19 2.72 14.53; O91 6.98 7.01 15.31; O93 7.29 4.24 15.22; F96 8.41 5.74 16.75; H97 7.55 5.27 17.29; F98 6.63 4.56 17.43; H99 6.83 4.31 16.32", "the path's end": "O60 8.13 5.98 13.02; O70 9.80 6.90 14.91; Si72 8.63 5.82 14.54; Si74 7.33 2.20 14.96; O91 7.45 5.94 15.61; O93 7.12 3.27 16.16; F96 9.35 4.40 14.58; H97 10.28 4.44 16.82; F98 9.61 4.01 17.33; H99 7.93 3.42 16.68"}, "notes_on_the_results": {"doubts": ["The path's start lies 0.45 eV above the adsorbed complex. No path up to it was converged, so a higher saddle may lie there.", "By the saddle, O50–Si71 formed too. The equation doesn't show that, and the energies include it."]}, "run_times": ["search for the lowest product with the learned potential PET-MAD and D3(BJ), 2 runs (97 to 99 atoms): 531 to 610 s each on 16 vCPUs (AMD EPYC).", "search for the step's paths with the learned potential PET-MAD and D3(BJ) (99 atoms): 4,818 s on 16 vCPUs (AMD EPYC).", "starts for a second search with the learned potential PET-MAD and D3(BJ) (99 atoms): 448 s on 8 vCPUs (AMD EPYC).", "searches for saddles and their ends with a learned potential, and not DFT (99 atoms): 256 s on one shared H100.", "single points on a second search's paths with the learned potential PET-MAD and D3(BJ) (99 atoms): 336 s on 4 vCPUs (AMD EPYC).", "first guesses at the step's saddles with the learned potential PET-MAD and D3(BJ) (97 atoms): 300 s on 16 vCPUs (Intel Xeon).", "relaxations with a learned potential, and not DFT (97 atoms): 38 s on one shared H100.", "checks of the proposed structures with the learned potential PET-MAD and D3(BJ) (97 atoms): 22 s on 8 vCPUs (AMD EPYC).", "search for adsorbed complexes with the learned potential PET-MAD and D3(BJ), 2 runs (99 atoms): 696 to 706 s each on 16 vCPUs (AMD EPYC).", "single points of a molecule or a capped cluster in HSE06-D3(BJ), ωB97M-V, r²SCAN+rVV10, in a triple-zeta basis, in PySCF, 5 runs (27 to 31 atoms): 295 to 660 s each on 16 vCPUs (AMD EPYC, Intel Xeon).", "single points of a molecule or a capped cluster in HSE06-D3(BJ), ωB97M-V, r²SCAN+rVV10, in a triple-zeta basis, in PySCF, 2 runs (2 atoms): 8 to 10 s each on 8 vCPUs (AMD EPYC, Intel Xeon)."]}